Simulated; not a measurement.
{"formula": "KAgF3", "space_group": "Pnma", "property": "band gap and magnetic moments under pressure", "method": {"name": "r²SCAN, from cells of slightly less and more volume with the shape and atoms relaxed, at 0 K", "program": "dft", "known_error": "In our tests of r²SCAN on nine mostly stiff crystals without moments, the gap's dE/d ln V was on average 1.0 eV from the measured one and its dE/dP 7 meV per GPa, though a soft crystal's error per GPa can be many times that, and those tests say nothing of a magnet's slopes."}, "notes": ["The remaining notes are on the crystal's structure and ground state.", "r²SCAN can choose the wrong magnetic order, or give one to a crystal that really has none."], "caution": "The crystal's structure or ground state is in some doubt; see the notes after the results.", "structure": {"cell": {"a": 6.371, "b": 8.358, "c": 6.039}, "sites": [["K", "4c", 0.0553, 0.25, 0.5113], ["Ag", "4a", 0, 0, 0], ["F", "4c", -0.0166, 0.25, 0.067], ["F", "8d", 0.1869, 0.5347, 0.2785]], "relaxed_in": "r²SCAN", "starting_structure": "a measured one from the Crystallography Open Database"}, "values": {"gap_slope_with_pressure_meV_per_GPa": -59.2, "gap_slope_with_log_volume_eV": 2.8, "least_direct_gap_slope_with_log_volume_eV": 2.15, "log_moment_slope_with_log_volume": 0.15, "hydrostatic_bulk_modulus_GPa": 47.2}, "ground_state": {"method": "r²SCAN", "program": "dft", "energy_above_hull_meV_per_atom": 0, "band_gap_eV": 0.29, "magnetic_order": "antiferromagnetic"}, "notes_on_the_results": {"notes": ["With 1% less and more volume (steps of 0.01 in ln V), and the shape and atoms relaxed, in the same magnetic order, the pressure changes by +0.49 and −0.45 GPa, which is a bulk modulus of 47.2 GPa. Each 1% of volume changes a by 0.48%, b by 0.15% and c by 0.37%.", "The r²SCAN gap changes by −26 meV when squeezed and by +30 meV when stretched, so dE/d ln V is 2.80 eV and dE/dP is −59.2 meV per GPa.", "The least direct gap changes by −20 meV when squeezed and by +23 meV when stretched, so its dE/d ln V is 2.15 eV and its dE/dP is −45.6 meV per GPa.", "The integral of the spin density's size, which is 0.16 μB per atom, changes by −0.14% when squeezed and by +0.16% when stretched, so d ln m/d ln V is 0.15.", "The remaining notes are on the crystal's structure and ground state.", "The crystal's relaxation moved far from the starting structure.", "Without a U, the gap in r²SCAN of a compound with moments on an open d shell can be several times too narrow."]}, "run_times": {"this_property": ["r²SCAN relaxation in a fixed cell, 8 runs (20 atoms, 120 k-points, spin-polarised): from 21 s (1 step) to 49 s (5 steps) on 16 vCPUs (AMD EPYC), summing to 4.7 min.", "r²SCAN single point with band energies, 3 runs (20 atoms, 120 k-points, bands at 142 k-points, spin-polarised): 27 to 49 s each on 16 vCPUs (AMD EPYC), summing to 2.1 min.", "Together these used 1.8 vCPU-hours."]}}